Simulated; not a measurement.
{"property": "adsorption energy", "adsorbate": "CO", "adsorbate_name": "carbon monoxide", "adsorbate_formula": "CO", "surface": "bare α-Al₂O₃(0001)", "series": ["Adsorption of light diatomic gases on bare α-Al₂O₃(0001), changing the molecule", "Adsorption of CO on bare oxides, changing the oxide", "Adsorption of CO on bare Al₂O₃, changing its form and face", "Adsorption of CO on α-Al₂O₃(0001), changing how the surface is ended"], "definition": "The energy of the slab with one adsorbate, less those of the relaxed clean slab and the free adsorbate, so that a negative one means binding. It has no zero-point, thermal or spin–orbit term.", "method": "Plane-wave PAW DFT, with a dipole correction and Gaussian smearing of 0.01 eV, extrapolated to none. r²SCAN+rVV10 relaxed the slabs at a cutoff of 570 eV with the Γ point. rev-vdW-DF2, RPBE-D3, HSE06-D3 and ωB97M-V are self-consistent single points on those structures, at 510 eV (570 for ωB97M-V). D3 is the dftd3 library's, with zero damping for RPBE and Becke–Johnson damping for HSE06. The free adsorbate is in a box, at Γ. The DFT code's cutoffs are the middle of a smooth edge, and its single points have its search for lower electronic states. The slab's runs have no spin, and that with the adsorbate was tested for a magnetic state.", "slab": "The slab was cut from the bulk crystal, with 4 Al–O₃–Al layers, of which the lowest is held. Its back is bare and relaxed. Its cell has 56 Al and 84 O, and one adsorbate on one side, which is 0.73 per nm².", "search": "The learned potential PET-MAD with D3 proposed poses from 80 starts and 24 further moves. DFT took a few steps in 9 trials, and went on to relax 5. The search was for the whole molecule, and didn't look for its reactions, whose products may lie much lower. Starts were put in contact, so a barrier may lie between the gas and a structure here.", "known_errors": "Against 25 measured energies of small molecules on bare MgO, TiO₂ and ZnO, r²SCAN+rVV10 passed our check. It missed them by 0.12 eV on average (20% of their mean), always binding too strongly, and changes between like cases by 0.08 eV (23%). The other methods' errors in the energies were 9% in rev-vdW-DF2, 17% in RPBE-D3, 24% in HSE06-D3 and 19% in ωB97M-V. In 76 adsorptions of molecules on silicon and, less often, its oxide and nitride, mostly weak ones, the mean differences from our values corrected to CCSD(T) were 8% (0.05 eV) for r²SCAN+rVV10, 10% for rev-vdW-DF2, 12% for ωB97M-V, 15% for RPBE-D3 and 17% for HSE06-D3. In 70 random cases, two searches that were at least as thorough as this one differed by over 0.05 eV in five (by up to 1.2 eV, or about 50%), and in a sixth only one of them found a minimum with the molecule whole. So a lower structure is missed in a few per cent or more. In 25 cases, 1.3 to 2 times the area moved the energy by 0.02 eV on average (1%), and 0.19 at most. In 27 cases on nine crystalline faces, a slab half as thick again moved it by 0.01 eV on average (1%) and 0.08 at most, but on rutile TiO₂(110) the thickness moved it by up to 0.3 eV (12%).", "adsorption_energy_eV": {"r²SCAN+rVV10": -0.75, "rev-vdW-DF2": -0.68, "RPBE-D3": -0.63, "HSE06-D3": -0.73, "ωB97M-V": -0.63}, "agreement": "The 5 functionals agree on the sign. They span 0.12 eV, or 16% of r²SCAN+rVV10's value.", "log10_of_the_desorption_rate_per_s": {"about": "Only an estimate, which takes the binding energy for the barrier. Its prefactor of 1e15 per second is assumed, and could be off by two or three powers of ten. Each 0.1 eV of error in the energy is about another, and r²SCAN+rVV10 mostly binds too strongly, so the true rate is probably higher, and may lie outside the range. A reaction may come first.", "150 °C": {"r²SCAN+rVV10": 6, "range_over_the_functionals": [6, 7]}, "300 °C": {"r²SCAN+rVV10": 8, "range_over_the_functionals": [8, 9]}}, "in_r²SCAN+rVV10": {"geometry": {"about": "A bond here is a distance within 0.4 Å of the sum of two covalent radii, or 0.3 Å with H.", "binding": "Its C is bonded to 1 Al of the surface.", "bonds_to_the_surface": {"adsorbate C to surface Al (which had bonds to 3 O)": {"ang": [2.15], "bond_index_ICOBI": [0.46]}}, "height_of_its_lowest_C_over_the_outermost_Al_and_O_ang": 2.45, "its_most_changed_bonds_free_and_adsorbed_ang": {"C–O": [[1.126, 1.119]]}, "largest_move_in_the_slab_but_for_H_ang": {"Al": 0.2}, "shortest_distance_to_its_periodic_images_ang": 12.58}, "parts_of_the_energy_eV": {"straining_the_slab": 0.1, "straining_the_adsorbate": 0.0, "joining_the_two_in_those_shapes": -0.85}, "rVV10's_term_within_the_whole_eV": -0.1, "bader_charges_e": {"net_on_the_adsorbate's_atoms": -0.02, "at_its_closest_bonds_before_and_after": {"adsorbate C": [1.21, 1.12], "surface Al (which had bonds to 3 O)": [2.55, 2.56]}}, "dipole_of_the_free_adsorbate_debye": 0.18, "shift_of_the_vacuum_level_on_adsorption_eV": -0.37, "vibrations": {"about": "Harmonic and unscaled. The slab is fixed but for atoms bonded to the adsorbate (unless 6.5 or more times as heavy as their partner), so some modes are partly the slab's. The zero-point change is with all of it fixed. The adsorbed list has only modes with over 12% of their kinetic energy on the adsorbate. Modes against the surface are rough, and those under 100 cm⁻¹ aren't listed.", "free_per_cm": [2196], "adsorbed_per_cm": [2259, 384, 306, 305, 186], "change_of_zero_point_energy_on_adsorption_eV": 0.06}, "other_relaxed_structures": [{"binding": "Its O is bonded to 1 Al of the surface.", "closest_bonds": ["adsorbate O to surface Al (which had bonds to 3 O), 2.11 Å"], "energy_from_the_same_zero_eV": -0.35}], "structure": {"about": "In Å, from the slab's nearest atom, with z along the outward normal.", "cell_ang": [[12.576, 0.0, 0.0], [-6.288, 10.891, 0.0], [0.0, 0.0, 24.0]], "adsorbate": ["C -0.01 -0.03 2.15", "O -0.02 -0.05 3.26"], "nearest_atoms_of_the_slab": ["Al 0.00 0.00 0.00", "O -1.29 -1.06 -0.35", "O 1.56 -0.58 -0.35", "O -0.27 1.64 -0.35", "O 0.62 -3.00 -0.33", "O -2.91 0.96 -0.33", "O 2.29 2.04 -0.33", "Al -0.89 -2.58 -1.21", "Al -1.79 2.06 -1.21", "Al 2.68 0.52 -1.21"]}}, "orbital_levels_from_the_vacuum_eV": {"about": "A thin slab's edges differ from a thick crystal's, and may be those of either face. An empty level within 1.2 eV of the vacuum is left out.", "r²SCAN+rVV10": {"clean_slab_over_the_whole_zone": {"highest_filled": -6.63, "lowest_empty": -1.29}, "free_adsorbate": {"highest_filled": -9.43, "lowest_empty": -1.61}, "with_the_adsorbate_on_the_mesh": {"highest_filled": -6.28, "lowest_empty": -3.07, "shares_of_those_on_the_adsorbate": [0.0, 0.91]}}, "HSE06": {"clean_slab_over_the_whole_zone": {"highest_filled": -7.37}, "free_adsorbate": {"highest_filled": -10.32}, "with_the_adsorbate_on_the_mesh": {"highest_filled": -6.98, "lowest_empty": -2.49, "shares_of_those_on_the_adsorbate": [0.0, 0.91]}}}, "runs_below": "They are those on the slab with its adsorbate, and any that ran out of memory. The references' had like inputs, and are left out with their warnings. The first steps were stopped after six on purpose, which the DFT code can call a failure.", "run_times": ["search for poses with the learned potential PET-MAD-S 1.6.0 and D3 (142 atoms): 966 s on 16 vCPUs (AMD EPYC).", "r²SCAN+rVV10 first steps from several poses in the DFT code, 3 runs (142 atoms): 242 to 657 s each on 8 vCPUs (AMD EPYC, Intel Xeon).", "r²SCAN+rVV10 relaxation, 5 runs (142 atoms): 48 to 182 s each on 8 vCPUs (AMD EPYC).", "r²SCAN+rVV10 forces at displaced structures, for vibrations, in the DFT code (142 atoms): 537 s on 8 vCPUs (AMD EPYC).", "r²SCAN+rVV10 single point, 2 runs (142 atoms): 147 to 205 s each on 8 vCPUs (AMD EPYC).", "rev-vdW-DF2 and RPBE single points (142 atoms): 64 s on 8 vCPUs (Intel Xeon).", "HSE06 single point (142 atoms): 12 s on one H200.", "ωB97M-V single point (142 atoms): 27 s on one H200."]}